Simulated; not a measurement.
{"formula": "ZnInAlTeSe3", "space_group": "P1", "property": "band gap under pressure", "method": {"name": "r²SCAN+rVV10, from cells of slightly less and more volume with the shape and atoms relaxed, at 0 K", "program": "dft", "known_error": "In our tests of r²SCAN on nine mostly stiff crystals without moments, the gap's dE/d ln V was on average 1.0 eV from the measured one and its dE/dP 7 meV per GPa, though a soft crystal's error per GPa can be many times that."}, "notes": ["The slopes leave out spin–orbit coupling, which can change them.", "The remaining notes are on the crystal's structure and ground state.", "The gap in r²SCAN+rVV10 is typically 20 to 30% too narrow, by our tests."], "caution": "Some of these results are doubtful; see the notes after them.", "structure": {"cell": {"a": 5.679, "b": 5.689, "c": 7, "alpha": 112.79, "beta": 113.14, "gamma": 90.7}, "sites": [["Zn", "1a", 0, 0, 0], ["In", "1a", 0.2275, 0.7398, 0.4872], ["Al", "1a", 0.4854, 0.516, 0.0021], ["Te", "1a", 0.6385, 0.1592, 0.73], ["Se", "1a", 0.1011, 0.6071, 0.7556], ["Se", "1a", 0.3877, 0.3604, 0.2429], ["Se", "1a", 0.8361, 0.891, 0.2421]], "relaxed_in": "r²SCAN+rVV10", "starting_structure": "a calculated one from the Open Quantum Materials Database"}, "values": {"gap_slope_with_pressure_meV_per_GPa": 17.6, "gap_slope_with_log_volume_eV": -0.71, "least_direct_gap_slope_with_log_volume_eV": -0.71, "hydrostatic_bulk_modulus_GPa": 40.3}, "ground_state": {"method": "r²SCAN+rVV10", "program": "dft", "energy_above_hull_meV_per_atom": 33, "band_gap_eV": 1.74, "band_gap_with_spin_orbit_eV": 1.65, "magnetic_order": "none"}, "notes_on_the_results": {"notes": ["With 2% less and more volume (steps of 0.02 in ln V), and the shape and atoms relaxed, the pressure changes by +0.84 and −0.77 GPa, which is a bulk modulus of 40.3 GPa. Each 1% of volume changes a by 0.29%, b by 0.32% and c by 0.29%, and the angles too.", "The r²SCAN+rVV10 gap changes by +10 meV when squeezed and by −18 meV when stretched, so dE/d ln V is −0.71 eV and dE/dP is 17.6 meV per GPa. The two sides differ, so that slope is rough.", "The gap stays direct, so the least direct gap has nearly the same slope.", "A slope of under 1 eV in the volume is within the method's error, so even its sign is unsure."]}, "run_times": {"this_property": ["r²SCAN+rVV10 relaxation in a fixed cell, 9 runs (7 atoms, 240 k-points): from 17 s (1 step) to 45 s (5 steps) on 16 vCPUs (AMD EPYC), summing to 5.2 min.", "r²SCAN+rVV10 single point with band energies, 3 runs (7 atoms, 4×4×4 k-mesh, bands at 96 k-points): 11 to 12 s each on 16 vCPUs (AMD EPYC), summing to 35 s.", "Together these used 93 vCPU-minutes."]}}